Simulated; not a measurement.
{"property": "capture of carriers at a defect's level", "host": "β-Si₃N₄", "formula": "Si3N4", "space_group": "P6_3/m", "defect": "C on a site of Si next to an interstitial O", "symbol": "C_Si–O_i", "level": "(-1/-2)", "series": ["Capture at the levels of C_Si–O_i in β-Si₃N₄", "Capture at the (-1/-2) level of C_Si in β-Si₃N₄, alone and with a neighbouring defect", "Capture at the (-1/-2) level of O_i in β-Si₃N₄, alone and with a neighbouring defect"], "method": "Every value is calculated by DFT, and not measured, in our plane-wave PAW DFT code. Each is under its method's name: the screened hybrid HSE06; DD-r²SCAN, which is r²SCAN with a share of 1/ε∞ = 0.248 of unscreened exact exchange; the middle-range hybrid HISS; or plain r²SCAN, whose gap is too narrow. The cell has 168 sites, on r²SCAN's lattice, with one mean-value k-point and smooth cutoffs centred on 510 eV (HSE06 and HISS) and 540 eV (DD-r²SCAN and r²SCAN). Each charge's start came from a search of many sites, shapes and spins in r²SCAN and HSE06, on an earlier build. HSE06 relaxed those starts. To find two states that a downhill path joins, one charge's structure is then given the other charge and relaxed. Each method relaxed both states at those spins, and followed each along the line through the minima, with closed shells kept unpolarised. Lower electronic states were searched for at both minima's structures, and not at the other points. The points take a looser SCF tolerance than the default, which moved a test's energy by under 0.2 meV. Where the carrier leaves its orbital on the defect, the difference of the two curves is extended as a straight line. Levels have Kumagai and Oba's correction (Phys. Rev. B 89, 195205), and count from that method's own band edges. The ions beyond the cell are added, as a second vibration that a point charge displaces, to the relaxation energies, Huang–Rhys factors, light, barriers and cross-sections. Cross-sections follow Alkauskas, Yan and Van de Walle (Phys. Rev. B 90, 075202), on each method's anharmonic curves. All take HSE06's electron–phonon coupling with the bands within 26 meV of the edge, uncorrected for the cell's charge, and a point charge's Sommerfeld factor at HSE06's harmonic mean mass. That analysis is by our own code. There is no spin–orbit coupling, dispersion term, vibrational entropy or narrowing of the gap by vibrations.", "lab_check": {"result": "This kind missed most of the marks that were set before it was compared with measurements. Only its levels passed. The figures are HSE06's, mostly for Si, Ge and GaN, and no gate oxide or silicon nitride was checked.", "levels": "Passed in HSE06 and DD-r²SCAN, and missed in the other two. 55 of 57 were found, and missed by 0.13 eV on average (10% of the gap), and by up to 0.67. DD-r²SCAN's missed by 0.13, HISS's by 0.18 and r²SCAN's by 0.28. Differences within a host missed by 0.14 eV, which is 90% of their mean size, though those over 0.2 eV had the right sign in 93% of pairs. The only three in oxides (Ga₂O₃ and ZnO) were all about 0.4 eV too shallow (34 to 71% of their depth). HSE06's gaps of GaN and AlN are 8% too narrow, and the other hybrids' 5 to 16% too wide. Oxides' gaps may be further off.", "relaxation_energies": "Missed. 20 were too large by 0.17 eV on average (53% of the measured mean), as an offset and not a factor, and the other hybrids' were larger still. In GaN about 0.07 eV of that comes from how the measured ones are defined. Changes within a host were good to 28%, and those over 0.1 eV had the right sign in 96% of pairs. Ten phonon energies were 37% too low, largely as they leave out the ions beyond the cell.", "light": "Missed. All 16 energies were too low, by 0.45 eV on average (17%; DD-r²SCAN's missed by 12% and HISS's by 11%) and by up to 1.3 in ZnO, though changes over 0.2 eV within a host all had the right sign. Ten widths in GaN were within 11% on average, but their order was unreliable.", "cross_sections": "Missed badly. 30 of 44 got a value. The 16 that release under three times their relaxation energy were off by a median factor of 10, and by up to 10⁵. The other 14 were off by a median factor of about 6,000, and by up to 10¹⁰ or more, nearly all too low, as were all 7 at attractive centres.", "barriers": "Missed. The cross-sections' own had a value for only 11, which missed by 0.02 eV on average, or as much as their size. Of the 16 classical barriers on the curves, 8 were under 0.1 eV, and the rest were 0.12 to 2.3 eV. So a high barrier or a small cross-section here doesn't show that the real capture is slow."}, "known_error": "A random sample, of 69 levels of 25 defects, was repeated in HSE06 in a cell about twice as large, at one k-point. In gaps over 2 eV the levels moved by 0.3% of the gap on average, the relaxation energies by 1.5% of their mean and the barriers by 5% of theirs. In narrower gaps those were 1.3%, 7% and 27%, the last mostly in a few cases. Cross-sections typically moved under twofold, but at worst by over 10⁵ (in Ge). By the later, fuller set of those repeats, about one in nine distances between the minima, and one in seven Huang–Rhys factors, moved by 10% or more. Searching 26 crossings in all coordinates changed their barriers by about 20% of their mean, and lowered 5 by over 0.1 eV. In a small cell, VASP's HSE06 repeated 172 sums of the two relaxation energies to 0.3% of their mean in the wider gaps, and to 0.5% in the narrower. In one more it ended in another electronic state, and was 55% higher. A barrier that rests on an extended curve is rough. Searching 61 defects again, with three times the random moves, found a lower state at 7 of their 183 stable charges (4%).", "definitions": "Q is the mass-weighted distance along the straight line from the higher charge's minimum (x = 0) to the lower's (x = 1). A charge's relaxation energy is its energy at the other's structure above its own minimum. Its phonon energy is from the cell's curvature along Q about that minimum, and its Huang–Rhys factor counts the phonons in its relaxation. A barrier on the curves is the least classical energy at which the two states meet, with the carrier at its band's edge. Tunnelling or a crossing off the line can make a real activation energy far lower, and a repulsive centre's field adds to it. Marcus's is (released − λ)²/4λ, for the mean relaxation energy λ, where the two are within twofold. A capture is inverted if it releases more than the final charge's relaxation energy. Light's energies are vertical ones, between the level and that band's edge. They're given where they lie in the gap and both charges keep the carrier on the defect, and don't show that it glows. A width is at half height, for a Gaussian. It takes one vibration along the line for all those in the cell, and so is narrower than they would give wherever soft and stiff ones both take part. A cross-section is for direct capture by many phonons alone, into one final structure, and is the coefficient over √(3kT/m), with the density-of-states mass. It leaves out capture through excited or hydrogen-like states, other vibrations, Auger capture and light, so a real one can be far larger. The carrier is taken to be in its band, though many oxides trap holes by themselves. A host's atom between the sites, with an empty site beside it, has sometimes just swung aside by about 1 Å, with its bonds whole. A small v is a vacancy.", "notes_with_values_in_HSE06_unless_they_name_another_method": ["Some of these results are doubtful; see the notes after them."], "band_gap_eV": {"HSE06": 5.77, "DD-r²SCAN": 6.95, "HISS": 6.62, "r²SCAN": 4.99}, "level_above_valence_band_eV": {"HSE06": 2.18, "DD-r²SCAN": 2.82, "HISS": 2.74, "r²SCAN": 1.63}, "distance_between_the_minima_u½Å": {"HSE06": 0.96, "DD-r²SCAN": 0.97, "HISS": 0.97, "r²SCAN": 0.91}, "longest_move_of_an_atom_Å": {"HSE06": 0.1, "DD-r²SCAN": 0.1, "HISS": 0.1, "r²SCAN": 0.09}, "part_of_each_relaxation_energy_from_ions_beyond_the_cell_eV": 0.21, "states": [{"charge": -1, "net_spin_μB": 1, "structure_in_HSE06": "One O lies between the sites, with 1 C at 1.21 Å, 6 N at 2.25 to 2.89 Å and 3 Si at 2.75 to 2.88 Å. One C lies between the sites, with 1 O at 1.21 Å and 2 N at 1.42 to 1.43 Å. A 4-fold site of Si is empty, 2.48 Å from the O and 1.46 Å from the C. Those two atoms are 1.21 Å apart.", "relaxation_energy_eV": {"HSE06": 0.83, "DD-r²SCAN": 0.92, "HISS": 0.97, "r²SCAN": 0.67}, "phonon_energy_meV": {"HSE06": 75, "DD-r²SCAN": 78, "HISS": 80, "r²SCAN": 72}, "Huang_Rhys_factor": {"HSE06": 9.9, "DD-r²SCAN": 11.0, "HISS": 11.0, "r²SCAN": 8.1}}, {"charge": -2, "net_spin_μB": 0, "structure_in_HSE06": "One O lies between the sites, with 1 C at 1.21 Å, 6 N at 2.25 to 2.90 Å and 3 Si at 2.75 to 2.87 Å. One C lies between the sites, with 1 O at 1.21 Å and 2 N at 1.42 to 1.43 Å. A 4-fold site of Si is empty, 2.47 Å from the O and 1.45 Å from the C. Those two atoms are 1.21 Å apart.", "relaxation_energy_eV": {"HSE06": 0.93, "DD-r²SCAN": 0.99, "HISS": 1.03, "r²SCAN": 0.84}, "phonon_energy_meV": {"HSE06": 84, "DD-r²SCAN": 87, "HISS": 89, "r²SCAN": 84}, "Huang_Rhys_factor": {"HSE06": 10.0, "DD-r²SCAN": 11.0, "HISS": 11.0, "r²SCAN": 9.2}}], "electron_capture": {"reaction": "C_Si–O_i(-1) + e⁻ → C_Si–O_i(-2)", "centre": "repulsive", "energy_released_eV": {"HSE06": 3.59, "DD-r²SCAN": 4.13, "HISS": 3.88, "r²SCAN": 3.36}, "Marcus's_barrier_eV": {"HSE06": 2.09, "DD-r²SCAN": "over 2.5", "HISS": 2.09, "r²SCAN": 2.23}, "emitted_light_eV": {"HSE06": 2.66, "DD-r²SCAN": 3.14, "HISS": 2.86, "r²SCAN": 2.52}, "its_width_at_0_K_eV": {"HSE06": 0.69, "DD-r²SCAN": 0.71, "HISS": 0.73, "r²SCAN": 0.67}, "absorbed_light_that_frees_the_carrier_eV": {"HSE06": 4.41, "DD-r²SCAN": 5.05, "HISS": 4.85, "r²SCAN": 4.04}, "doubts_on_the_cross_section": "In HSE06 the capture releases over three times its relaxation energy, where one vibration gives far too little, and other routes usually take over.", "direct_multiphonon_cross_section_at_300_K_cm²": {"HSE06": "under 1e-24", "DD-r²SCAN": "under 1e-24", "HISS": "under 1e-24", "r²SCAN": "under 1e-24"}, "in_HSE06": {"coupling_eV_per_u½Å": 0.0083, "coupling_taken_at": "C_Si–O_i(-2)", "Sommerfeld_factor_at_300_K": 0.0019}}, "hole_capture": {"reaction": "C_Si–O_i(-2) + h⁺ → C_Si–O_i(-1)", "centre": "attractive", "energy_released_eV": {"HSE06": 2.18, "DD-r²SCAN": 2.82, "HISS": 2.74, "r²SCAN": 1.63}, "barrier_rests_on_an_extended_curve_in": "HSE06, DD-r²SCAN, HISS and r²SCAN", "Marcus's_barrier_eV": {"HSE06": 0.48, "DD-r²SCAN": 0.91, "HISS": 0.76, "r²SCAN": 0.25}, "emitted_light_eV": {"HSE06": 1.35, "DD-r²SCAN": 1.9, "HISS": 1.77, "r²SCAN": 0.95}, "its_width_at_0_K_eV": {"HSE06": 0.6, "DD-r²SCAN": 0.66, "HISS": 0.7, "r²SCAN": 0.52}, "absorbed_light_that_frees_the_carrier_eV": {"HSE06": 3.11, "DD-r²SCAN": 3.82, "HISS": 3.77, "r²SCAN": 2.47}, "doubts_on_the_cross_section": "An attractive centre often captures much faster through its hydrogen-like states.", "direct_multiphonon_cross_section_at_300_K_cm²": {"HSE06": 1.9e-17, "DD-r²SCAN": 1.7e-19, "HISS": 5.8e-19, "r²SCAN": 3e-16}, "its_range_among_the_hybrids_in_decades": 2.0, "in_HSE06": {"coupling_eV_per_u½Å": 0.029, "coupling_taken_at": "C_Si–O_i(-1)", "Sommerfeld_factor_at_300_K": 41.0, "coefficient_at_300_K_cm³_per_s": 2.2e-10, "cross_section_cm²": {"150 K": 3.1e-17, "450 K": 2.1e-17}, "its_activation_energy_near_300_K_eV": -0.01}}, "agreement_between_methods": {"the_level_lies": {"in the gap's lower half": "HSE06, DD-r²SCAN, HISS and r²SCAN"}, "the_lower_barrier_on_the_curves_is": {"the hole's": "HSE06, DD-r²SCAN, HISS and r²SCAN"}, "the_electron's_capture_is": {"inverted": "HSE06, DD-r²SCAN, HISS and r²SCAN"}, "the_hole's_capture_is": {"inverted": "HSE06, DD-r²SCAN, HISS and r²SCAN"}, "range_of_λ_among_the_hybrids_as_percent_of_its_mean": 13}, "atoms_in_HSE06": {"orbital_that_takes_the_carrier": "By Löwdin's projections at x = 0.5 and one k-point, which can make like atoms differ, it has 67% on N3 (mostly p), and 3% on the half of the atoms that is furthest from the defect.", "bonds_and_near_distances_that_change_most_Å_from_-1_to_-2": ["Si2–N3 1.711 → 1.613", "Si1–N3 1.710 → 1.615", "Si2–N9 1.738 → 1.775", "Si2–N6 1.729 → 1.765", "Si1–N8 1.735 → 1.772", "Si1–N7 1.745 → 1.780"], "columns": "atom | place at x = 0, in Å from the defect's middle | move to x = 1, in Å | moments at x = 0 and 1, in μB | Bader charges likewise", "nearest_atoms": ["O1 | -1.03 0.60 0.15 | 0.01 0.00 -0.01 | 0.00 0.00 | -1.27 -1.27", "N1 | 0.78 0.40 -1.25 | 0.00 0.00 -0.01 | 0.00 0.00 | -1.88 -1.87", "N2 | -0.23 -1.49 0.00 | -0.01 0.00 0.00 | 0.00 0.00 | -1.89 -1.89", "N3 | 2.65 -1.62 0.08 | 0.01 0.00 0.02 | 0.68 0.00 | -1.68 -2.30", "N4 | 1.29 0.57 1.69 | -0.02 0.01 0.02 | 0.02 0.00 | -2.28 -2.29", "Si1 | 4.18 -0.85 0.15 | -0.08 -0.05 -0.01 | 0.05 0.00 | 3.19 3.18", "Si2 | 2.37 -3.31 0.14 | 0.01 0.10 0.00 | 0.05 0.00 | 3.19 3.18", "N7 | 5.00 -1.31 -1.31 | 0.02 0.03 -0.01 | 0.03 0.00 | -2.38 -2.40", "N8 | 5.02 -1.30 1.60 | 0.01 0.01 0.00 | 0.01 0.00 | -2.40 -2.40", "N9 | 3.94 -4.06 0.14 | -0.01 -0.02 0.00 | 0.00 0.00 | -2.40 -2.40"]}, "curves_in_HSE06": {"columns": "x | Q in u½Å | the cell's energy in eV above its own minimum, of C_Si–O_i(-1) | of C_Si–O_i(-2). Brackets mark a point that the curve leaves out, as one charge's electrons are changing their state there or before it, and a dash one that wasn't obtained.", "points": ["-2.17 | -2.08 | 2.584 | 6.109", "-1.56 | -1.50 | 1.387 | 4.195", "-1.00 | -0.96 | 0.590 | 2.681", "-0.47 | -0.46 | 0.135 | 1.514", "0.00 | 0.00 | 0.000 | 0.723", "0.25 | 0.24 | 0.039 | 0.415", "0.50 | 0.48 | 0.156 | 0.188", "0.75 | 0.72 | 0.351 | 0.048", "1.00 | 0.96 | 0.619 | 0.000", "1.43 | 1.37 | (1.187) | 0.150", "1.85 | 1.78 | (1.788) | 0.614", "2.27 | 2.18 | – | 1.416", "2.69 | 2.58 | – | 2.618"]}, "host_crystal": {"primitive_cell_Å": ["0.0000 0.0000 -2.9061", "3.8027 -6.5865 0.0000", "-7.6055 0.0000 0.0000"], "supercell_matrix": [[0, 2, 1], [0, 1, -1], [-4, -1, 0]], "nearest_image_Å": 13.2, "means_over_directions_in_r²SCAN": {"optical_permittivity": 4.02, "static_permittivity": 7.75, "mean_longitudinal_optical_phonon_meV": 130}, "masses_of_one_band_and_valley_in_HSE06": {"electron": {"density_of_states": 0.71, "harmonic_mean": 0.47}, "hole": {"density_of_states": 1.0, "harmonic_mean": 0.96}}}, "notes_on_the_results": {"notes_with_values_in_HSE06_unless_they_name_another_method": ["In C_Si–O_i(-1), C has left its site.", "C_Si–O_i(-1) is never the lowest charge (a negative U), by at least 0.49 eV: 0 and -2 are equal at 2.66 eV from the valence band's edge.", "In C_Si–O_i(-2), C has left its site."]}, "run_times": ["HSE06 relaxation and search for lower electronic states in our DFT code, 3 runs (169 atoms): 18 to 35 s each on one H100.", "HSE06 in our DFT code: both charges' relaxations, the points of both curves, and the searches for lower electronic states (169 atoms): 187 s on one H100.", "HSE06 relaxation of the perfect supercell, and band edges in the primitive cell, in our DFT code (168 atoms): 12 s on one H200.", "HSE06 electron–phonon couplings with the band edges in our DFT code (169 atoms): 146 s on one H100.", "DD-r²SCAN in our DFT code: both charges' relaxations, the points of both curves, and the searches for lower electronic states (169 atoms): 236 s on one H100.", "DD-r²SCAN relaxation of the perfect supercell, and band edges in the primitive cell, in our DFT code (168 atoms): 16 s on one H200.", "HISS in our DFT code: both charges' relaxations, the points of both curves, and the searches for lower electronic states (169 atoms): 220 s on one H100.", "HISS relaxation of the perfect supercell, and band edges in the primitive cell, in our DFT code (168 atoms): 27 s on one H200.", "r²SCAN in our DFT code: both charges' relaxations, the points of both curves, and the searches for lower electronic states (169 atoms): 560 s on 32 vCPUs (Intel Xeon 6975P-C).", "r²SCAN relaxation of the perfect supercell, and band edges in the primitive cell, in our DFT code (168 atoms): 9 s on 32 vCPUs (AMD EPYC)."]}